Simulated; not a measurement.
{"formula": "Mo2AlGe3", "space_group": "P1", "property": "orbital make-up of the electronic states", "method": {"name": "r²SCAN, with Löwdin's projections of the states", "program": "our DFT code", "known_error": "In our tests on 61 crystals, our DFT code and VASP agreed within 0.05 eV on a centre and 1 point on a share nine times in ten, but another choice of orbitals often changes a share by 10 to 60% of itself, and typically moves a centre by 0.1 eV, or by 0.3 for an early metal's d and 0.7 for a metal's p."}, "notes": ["Our DFT code projects the states on free atoms' orbitals, made orthogonal by Löwdin's method, and our own script averages over energy, so counts and shares are approximate.", "A shell's centre is the mean energy of the middle 80% of its filled states, over all its element's atoms, and its marks are the means around their 10% and 90% points. Its count includes its share of the bonds, so a formally empty shell has one too.", "Energies are from the Fermi level, and states are counted down to −17 eV. A shell may have gaps between its marks, so its centre is a mean and needn't be a level. Weight in a distant band can pull a mark far out, and the centre too.", "Densities of states are of both spins, and are converged to about 5%, except beside narrow peaks and in dips. Those at the Fermi level are averaged over about 0.1 eV, so beside a steep edge they take in its tail.", "The rest of the states lies in shells that aren't named, such as most elements' outer s, or in no orbital, as between the atoms. Most metals' empty p shells aren't projected on, so their neighbours' counts and shares take in part of that weight."], "values": {"filled_shells": {"Mo 4d": {"electrons_per_atom": 5.6, "centre_eV": -2.49, "lower_mark_eV": -6.3, "upper_mark_eV": -0.5}, "Al 3p": {"electrons_per_atom": 2.0, "centre_eV": -4.47, "lower_mark_eV": -10.9, "upper_mark_eV": -1.3}, "Ge 4s": {"electrons_per_atom": 1.3, "centre_eV": -9.07, "lower_mark_eV": -12.2, "upper_mark_eV": -3.6}, "Ge 4p": {"electrons_per_atom": 2.6, "centre_eV": -4.26, "lower_mark_eV": -9.2, "upper_mark_eV": -1.7}}, "states_at_the_fermi_level_per_eV_per_atom": 0.31, "mean_states_per_eV_per_atom_in_ranges_from_the_fermi_level": {"−1.5 to 0 eV": 0.44, "−0.3 to 0 eV": 0.48, "0 to 0.3 eV": 0.34, "0 to 1.5 eV": 0.3}, "shares_at_the_fermi_level_percent": {"Mo 4d": 85, "Ge 4p": 8, "Al 3p": 2, "Ge 4s": 2, "the rest": 3}, "states_at_the_fermi_level_per_eV_per_atom_of_its_element": {"Mo 4d": 0.78, "Al 3p": 0.043, "Ge 4s": 0.01, "Ge 4p": 0.046}}, "structure": {"cell": {"a": 4.816, "b": 4.818, "c": 13.39, "alpha": 90.01, "beta": 90.24, "gamma": 119.98}, "sites": [["Mo", "1a", 0, 0, 0], ["Mo", "1a", -0.0009, 0.9955, 0.4964], ["Mo", "1a", 0.4988, 0.4967, 0.3363], ["Mo", "1a", 0.5009, 0.4981, 0.8367], ["Mo", "1a", 0.9979, 0.4966, 0.6631], ["Mo", "1a", 0.998, 0.5002, 0.1666], ["Al", "1a", 0.171, 0.8308, 0.8322], ["Al", "1a", 0.6604, 0.8332, 0.1658], ["Al", "1a", 0.6638, 0.831, 0.6683], ["Ge", "1a", 0.1689, 0.8314, 0.332], ["Ge", "1a", 0.3263, 0.1607, 0.6694], ["Ge", "1a", 0.3324, 0.1709, 0.166], ["Ge", "1a", 0.3384, 0.6795, 0.9996], ["Ge", "1a", 0.3415, 0.6733, 0.5022], ["Ge", "1a", 0.6604, 0.3233, 0.5015], ["Ge", "1a", 0.6688, 0.331, 0.9993], ["Ge", "1a", 0.8246, 0.1583, 0.3311], ["Ge", "1a", 0.833, 0.1623, 0.8307]], "relaxed_in": "r²SCAN", "starting_structure": "a calculated one from the Materials Project"}, "ground_state": {"method": "r²SCAN", "program": "our DFT code", "energy_above_hull_meV_per_atom": 16, "magnetic_order": "none"}, "notes_on_the_results": {"notes": ["Within 1.5 eV of the Fermi level the density of states, per eV and atom and averaged over about 0.1 eV, is highest (0.77) at the lower end of that range. Within 1.5 eV of the Fermi level it is lowest (0.009) at +0.80 eV."]}, "run_times": {"this_property": ["Our DFT code, r²SCAN single point with density of states (18 atoms, 243 k-points, 1,280-point k-mesh for the density of states): 4.2 min on 16 vCPUs (AMD EPYC)."]}}